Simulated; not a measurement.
{"formula": "Cs2TcBr4Cl2", "space_group": "C2/m", "property": "refractive index and optical absorption", "method": {"name": "r²SCAN+rVV10 by independent particles, moved to HSE06's gap, without excitons, local fields, phonons or spin–orbit coupling", "program": "dft", "known_error": "We have no test on magnets, and in our tests on 54 other crystals with direct gaps over 1.2 eV, it missed the refractive index measured below the gap by 3% on average."}, "notes": ["In a magnet one shift for all transitions is crude, and those within an ion's own shell, which colour many such crystals, are missing.", "The onsets share the error of HSE06's gap. In our one test on a magnet of a 4d or 5d metal HSE06's gap was about 2 eV wider than the measured one, and in 44 magnetic insulators of 3d metals it missed by 0.7 eV on average.", "The remaining notes are on the crystal's structure and ground state.", "Without a U, the gap in r²SCAN+rVV10 of a compound with moments on an open d shell can be several times too narrow.", "r²SCAN+rVV10 can choose the wrong magnetic order, or give one to a crystal that really has none."], "structure": {"cell": {"a": 12.708, "b": 7.347, "c": 6.136, "beta": 89.65}, "sites": [["Cs", "4i", 0.3308, 0, 0.2565], ["Tc", "2a", 0, 0, 0], ["Br", "8j", 0.0814, 0.244, 0.2338], ["Cl", "4i", 0.1539, 0, 0.7804]], "relaxed_in": "r²SCAN+rVV10", "starting_structure": "a calculated one from the Alexandria database"}, "values": {"refractive_index_at_long_wavelengths": 2.0, "electronic_permittivity": 4.0, "refractive_index_at_589_nm": 2.12, "refractive_index_at_589_nm_by_polarisation": {"at 33° from a": 2.03, "at 33° from c": 2.14, "at 3° from b": 2.18}, "birefringence_at_long_wavelengths": 0.104, "birefringence_at_589_nm": 0.151, "abbe_number": 8.7, "onset_of_direct_absorption_at_1_per_μm_eV": 2.94, "onset_above_band_gap_eV": 0.04, "onset_of_direct_absorption_at_10_per_μm_eV": 3.03, "direct_absorption_at_589_nm_per_μm": 0, "efficiency_of_an_ideal_solar_cell_0.5_μm_thick_by_direct_absorption_percent": 5.3}, "ground_state": {"method": "r²SCAN+rVV10", "program": "dft", "energy_above_hull_meV_per_atom": 33, "magnetic_order": "antiferromagnetic"}, "notes_on_the_results": {"notes": ["Every transition is moved up by 0.93 eV, which makes the least direct gap 2.91 eV, as in HSE06. That is also its band gap.", "The transition across r²SCAN+rVV10's least direct gap is weak: its Kane energy 2|p|²/m is 0.02 eV, as a mean over polarisations. The first transition at that point whose mean Kane energy is 1 eV or more lies 2.34 eV higher.", "Some polarisation reaches 1 per μm at 2.92 eV, and at 3.00 eV all of them do, a spread of 0.08 eV. The first polarisation lies at 34° from c and the last at 13° from a, 70° apart.", "Up to 10 eV, the mean ε₂, smoothed by 0.1 eV, has 5 peaks, of which the lowest in energy and the most prominent are 3.3 at 4.4 eV, 2.8 at 4.9 eV, 2.9 at 6.2 eV and 3.4 at 9.2 eV.", "Sunlight (AM1.5G) offers 2.4 mA/cm² above the band gap of 2.91 eV, of which a film 500 nm thick on a mirror, with no reflection at its front, absorbs 2.2. With only the radiative loss of a perfect absorber with that gap, a film's efficiency would be 5.3%."]}, "run_times": {"this_property": ["HSE06 single point with band energies (18 atoms, 18 k-points, bands at 7 k-points, spin-polarised): 24 s on 32 vCPUs (AMD EPYC).", "r²SCAN+rVV10 single point with independent-particle optics (18 atoms, 72 k-points, 36-point k-mesh for the optics, 185 bands, k·p interpolation between the k-points, spin-polarised): 85 s on 16 vCPUs (Intel Xeon).", "r²SCAN+rVV10 single point with independent-particle optics (18 atoms, 72 k-points, 1 k-point for the optics, 45 empty bands, spin-polarised): 35 s on 16 vCPUs (AMD EPYC).", "Together these used 45 vCPU-minutes."]}}